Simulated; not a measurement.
{"formula": "Na2Ca3B5O8(SO4)2(OH)2Cl", "space_group": "C2/c", "property": "point defect", "of": {"defect": "F on O's site", "site": ["O", "8f", 0.154, 0.1425, 0.2725]}, "method": {"name": "HSE06 supercell at one k-point, with the atoms held where r²SCAN left them after a search in PBEsol, and corrected for its size", "program": "VASP 6.6.1, with our DFT code for the band gap and the permittivities, and pydefect 0.10.1 for the correction"}, "notes": ["The remaining notes are on the crystal's structure and ground state.", "The gap in r²SCAN is typically 20 to 30% too narrow, by our tests."], "caution": "Some of these results are doubtful; see the notes after them.", "values": {"host_band_gap_eV": 7.51, "stable_charges": [1, -1], "transition_levels": [{"charges": "+1/-1", "above_valence_band_eV": 5.23, "below_conduction_band_eV": 2.28}]}, "structure": {"cell": {"a": 10.088, "b": 7.825, "c": 18.704, "beta": 92.82}, "sites": [["Na", "8f", 0.157, 0.2775, 0.0764], ["Ca", "4e", 0, 0.3928, 0.25], ["Ca", "8f", 0.0879, 0.2595, 0.5975], ["H", "8f", 0.1523, 0.0551, 0.423], ["B", "4e", 0, 0.8067, 0.25], ["B", "8f", 0.1658, 0.0137, 0.8175], ["B", "8f", 0.2397, 0.2694, 0.7496], ["S", "8f", 0.1376, 0.477, 0.4223], ["Cl", "4a", 0, 0, 0], ["O", "8f", 0.0128, 0.4548, 0.3759], ["O", "8f", 0.0397, 0.1017, 0.8151], ["O", "8f", 0.1105, 0.3114, 0.7297], ["O", "8f", 0.1352, 0.345, 0.9499], ["O", "8f", 0.1383, 0.3542, 0.4809], ["O", "8f", 0.154, 0.1425, 0.2725], ["O", "8f", 0.22, 0.0338, 0.3891], ["O", "8f", 0.2291, 0.3709, 0.2096], ["O", "8f", 0.2471, 0.0446, 0.6223]], "relaxed_in": "r²SCAN", "starting_structure": "a calculated one from the Materials Project"}, "ground_state": {"method": "r²SCAN", "program": "our DFT code", "energy_above_hull_meV_per_atom": 0, "magnetic_order": "none"}, "notes_on_the_results": {"notes": ["Charges from +1 to −1 were calculated, in a supercell of 198 atoms whose images lie 10.1 Å apart. There, at one mean-value k-point, away from Γ, VASP relaxed 14 defect structures with PBEsol, and then, with r²SCAN, the best at each charge that the defect held. A relaxation stops, often at its first step in the second functional, once it is predicted to gain under 4 meV more in the first or 8 meV in the second, and that gain is counted. One that runs out of steps may have up to 50 meV left. The size correction (after Kumagai and Oba) uses a static permittivity of 6.8 to 7.9 by axis. Of three sites it is on the one that is lowest at a charge of +1, by 0.05 and 0.76 eV in PBEsol. Its other charges were started only there, and on another site its levels may differ. Of the nine sites that O has, only three were calculated.", "VASP then ran HSE06 on three of the defect's structures and on the perfect cell, with the atoms held. Those are the states that were stable in r²SCAN or might become so, and the hybrid hasn't tested any other charge. The valence-band top is the perfect cell's highest level, moved by r²SCAN's step from its k-point to the true top, and the gap of 7.5 eV is HSE06's by our DFT code.", "As the Fermi level rises through the gap, the defect's charge goes from +1 to −1. (+1/−1) lies 5.23 eV above the valence-band top and 2.28 eV below the conduction-band bottom. It takes more than one electron at once (negative U), and there the charge 0 lies 1.60 eV higher.", "Counting from the valence-band top, the study from r²SCAN's energies, in the same gap, has (+1/−1) at 5.15 eV.", "At a charge of +1, it has 1 B at 1.37 Å, where O had 2 B at 1.36 to 1.49 Å (of which 1 B is now 2.24 Å away). At a charge of −1, it has 1 H at 1.64 Å, 1 Na at 2.12 Å and 1 Ca at 2.15 Å, where O had 2 B at 1.36 to 1.49 Å (of which 2 B are now 2.68 to 3.24 Å away), and lies 2.3 Å off the site, and one H atom has moved 0.8 Å towards the defect's site.", "At a charge of −1 it has moved so far that it is really an interstitial beside a vacancy. Only the nearest neighbours are listed, so longer bonds may be left out.", "HSE06 often makes so wide a gap too narrow, by a few tenths of an eV or, in the widest, by over 2 eV, so levels may lie further from one edge or both than is given, and one just inside the true gap may be missed."], "on_the_method": {"known_error": "Twenty donors' levels were 0.13 eV from measured ones on average, but the eight deeper than 0.1 eV were 0.3 off and the worst 1.2."}}, "run_times": {"this_property": ["Our DFT code, r²SCAN single point (66 atoms, 16 k-points): 10 s on 16 vCPUs (AMD EPYC).", "Our DFT code, HSE06 single point with band energies (66 atoms, 9 k-points, bands at 1 k-point): 3.3 min on 16 vCPUs (AMD EPYC).", "Our DFT code, r²SCAN single point with band energies (66 atoms, 30 k-points, bands at 4 k-points): 13 s on 16 vCPUs (AMD EPYC).", "Our DFT code, r²SCAN DFPT Γ-point phonons, permittivity and Born charges with their ground state (66 atoms, 16 k-points, further k-points of its own for the field's response): 4.1 min on 16 vCPUs (AMD EPYC).", "pydefect, finite-size charge corrections, 15 runs: 2 to 4 s each on 4 vCPUs, summing to 47 s.", "Its runs, timed or not, include those on the perfect crystal, and the semilocal search for the defect's structures."]}}